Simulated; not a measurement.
{"formula": "Bi2NiGaO6", "space_group": "R3", "property": "piezoelectric response", "method": {"name": "r²SCAN+U (U = 2.4 eV on Ni), from the Berry phases and stresses of strained cells, the Born charges and the vibrations at Γ, at 0 K, with those charges from Berry phases, and with the electronic permittivity in HSE06, in its magnetic order and averaged over that order's domains", "program": "dft", "known_error": "In our tests of r²SCAN on three crystals like wurtzite, d₃₃ was 2 to 20% from the measured one, and a soft crystal's coefficients, or those whose electrons' and atoms' parts largely cancel, can be much further off; none of those tests was on a magnet."}, "notes": ["Perturbation theory here doesn't take r²SCAN with spin, so the electronic permittivity, on which k² and g rest in part, is HSE06's. In our tests HSE06's electronic permittivity was 5% below the measured one in MnO, and 7 to 25% below PBEsol+U's in four oxides.", "The coefficients are the independent ones of one structural domain, in Voigt's notation, with x along a and y in the plane of a and b. e is for a held strain, and d for a free crystal. Both change sign in the inverted crystal.", "The values leave out spin–orbit coupling.", "The remaining notes are on the crystal's structure and ground state.", "In our tests on oxides of divalent Mn or Ni, the gap in r²SCAN with a U was mostly too narrow, by up to 1.8 eV.", "r²SCAN+U can choose the wrong magnetic order, or give one to a crystal that really has none."], "caution": "The crystal's structure or ground state is in some doubt; see the notes after the results.", "values": {"largest_longitudinal_e_C_per_m2": 2.29, "largest_longitudinal_d_pC_per_N": 14.3, "largest_shear_d_pC_per_N": 24.3, "size_of_hydrostatic_d_pC_per_N": 15.0, "largest_longitudinal_g_mV_m_per_N": 50.3, "largest_thickness_coupling_k2_percent": 11.3, "largest_shear_thickness_coupling_k2_percent": 7.9, "largest_clamped_film_e31f_C_per_m2": 1.12, "largest_harvesting_figure_GPa": 3.9, "e_C_per_m2": {"e11": -0.07, "e14": -0.2, "e15": 1.14, "e22": 0.57, "e31": 1.64, "e33": 1.98}, "d_pC_per_N": {"d11": 0.4, "d14": -2.6, "d15": 21.1, "d22": 6.0, "d31": 2.5, "d33": 10.1}, "elastic_constants_GPa": {"C11": 247, "C12": 131, "C13": 70.3, "C33": 161, "C44": 58.1, "C14": 6.9, "C15": -4.7}}, "structure": {"cell": {"a": 5.507, "c": 13.96}, "sites": [["Bi", "3a", 0, 0, 0], ["Bi", "3a", 0, 0, 0.4935], ["Ni", "3a", 0, 0, 0.216], ["Ga", "3a", 0, 0, 0.7169], ["O", "9b", 0.0813, 0.7203, 0.2852], ["O", "9b", 0.0963, 0.3469, 0.7818]], "relaxed_in": "r²SCAN+U (U = 2.4 eV on Ni)", "starting_structure": "a calculated one from the Alexandria database"}, "ground_state": {"method": "r²SCAN+U", "program": "dft", "energy_above_hull_meV_per_atom": 91, "magnetic_order": "antiferromagnetic", "kind_of_order_is_decided_in_this_method": false}, "notes_on_the_results": {"notes": ["The longitudinal e is largest in size along (x, y, z) = (0.00, 0.69, 0.73), at +2.29 C/m². Of that, −0.16 comes from the electrons with the atoms held, and +2.45 from the atoms' shifts.", "A plate's most nearly longitudinal thickness vibration has a coupling k² of up to 11.3%, with the plate's normal along (x, y, z) = (0.00, 0.43, 0.90). Along it, the static permittivity with the cell held is 24.5, and the stiffness against stretching is 170 GPa. A shear thickness vibration's k² is up to 7.9%, with the normal along (x, y, z) = (0.74, 0.67, 0.06). Its motion is along (x, y, z) = (−0.22, 0.13, 0.97), with an e of 1.21 C/m² in size and a stiffness at zero field of 57.0 GPa. The static permittivity along that normal is 34.1.", "In a film that its substrate holds in the plane, the transverse coefficient e₃₁,f, which is the charge on its faces for a stretch in the plane, is up to 1.12 C/m² in size, with the film's normal along (x, y, z) = (0.00, −1.00, 0.05). With that normal, e₃₁,f is +1.12 C/m² for a stretch along (x, y, z) = (0.98, −0.01, −0.19), against +0.10 for one across that. Of the +1.12, +0.32 comes from the electrons with the atoms held, and +0.80 from the atoms' shifts, to which the vibration at 271 cm⁻¹ (83% O and 12% Ga, by kinetic energy) gives +0.99. The harvesting figure e₃₁,f²/ε is up to 3.9 GPa, with the normal along (x, y, z) = (0.00, −1.00, 0.07), where the film's relative permittivity is 36.8.", "In size, the largest longitudinal d is 14.3 pC/N, along (x, y, z) = (0.00, 0.80, 0.61). The largest voltage coefficient g of a plate with electrodes on its faces, which is d over the free crystal's permittivity, both along its normal, is 50.3 mV m/N, along (x, y, z) = (0.00, 0.66, 0.75). The largest shear coefficient of any cut is 24.3 pC/N in size, with the field along a, and the shear in a plane that contains the field. The hydrostatic coefficient, which is the polarisation that an equal pressure on all sides gives, is 15.0 pC/N in size. For a field along the polar axis, in whichever sense gives the larger result, the least of the three principal strain coefficients is 2.2 pC/N, so the crystal swells in every direction.", "For comparison, the crystal was relaxed again and calculated wholly in PBEsol, with a U of 6.2 eV on Ni. Its volume there is 0.1% smaller. Its gap on the k-mesh is then 0.15 eV. That gives a largest longitudinal e of 1.95 C/m² and d of 12.1 pC/N. That relaxation, and any run in PBEsol with phonons or Berry phases, count in this record's times, but not in its values.", "The remaining notes are on the crystal's structure and ground state.", "The magnetic order is undecided, since the states that were compared may fill their orbitals differently."]}, "run_times": {"this_property": ["r²SCAN+U finite-difference Γ-point phonons with their ground state (20 atoms, 168 k-points, spin-polarised): 25 min on 16 vCPUs (AMD EPYC).", "r²SCAN+U single point with Berry-phase polarisation, 74 runs (20 atoms, spin-polarised): from 30 s to 75 s (both of those: 196 k-points) on 16 vCPUs (AMD EPYC), summing to 56 min.", "HSE06 single point (20 atoms, 32 k-points, spin-polarised): 4.8 min on 16 vCPUs (AMD EPYC).", "HSE06 DFPT permittivity and Born charges with their ground state (20 atoms, 32 k-points, further k-points of its own for the field's response, spin-polarised): 23 min on 32 vCPUs (Intel Xeon).", "PBEsol+U single point, 4 runs (20 atoms, spin-polarised): from 13 s (24 k-points, light settings) to 30 s (32 k-points) on 4 vCPUs (AMD EPYC), summing to 83 s.", "PBEsol+U single point, 2 runs (20 atoms, spin-polarised): 32 s (192 k-points) and 37 s (168 k-points) on 16 vCPUs (AMD EPYC).", "PBEsol+U search for the lowest filling of the orbitals, 2 runs (20 atoms, 12 k-points, spin-polarised, light settings): 17 to 20 s each on 4 vCPUs (AMD EPYC).", "PBEsol+U relaxation (20 atoms, 90 k-points, spin-polarised, 7 steps): 54 s on 16 vCPUs (AMD EPYC).", "PBEsol+U single point with band energies, 2 runs (20 atoms, 168 k-points, spin-polarised): 47 s (bands at 74 k-points) and 78 s (bands at 286 k-points) on 16 vCPUs (AMD EPYC).", "PBEsol+U DFPT Γ-point phonons, permittivity and Born charges with their ground state (20 atoms, 168 k-points, further k-points of its own for the field's response, spin-polarised): 18 min on 16 vCPUs (AMD EPYC).", "PBEsol+U single point with Berry-phase polarisation, 13 runs (20 atoms, 320 k-points, spin-polarised): 43 s to 1.9 min each on 16 vCPUs, summing to 14 min.", "Together these used 45 vCPU-hours."]}}